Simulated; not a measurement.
{"film": "amorphous In–Zn oxide (In:Zn = 5:1)", "defect": "one added H", "method": "Plane-wave PAW DFT in VASP 6.6.1, with the potentials In_d, Ga_d_GW, Zn, O and H, at 450 eV, in a periodic amorphous cell of about 72 metal atoms, made self-consistent at the one k-point (¼, ¼, ¼). Each run begins with a rough one in PBEsol, which in a charged cell gives a BRMIX warning, as it starts from neutral atoms. Every run is a single point at a structure that r²SCAN relaxed in our DFT code, in a cell that a learned potential had quenched. A defect's structure is a minimum from a search about one site. It needn't be the lowest there, nor its charge the stable one. The cell has one defect for about 100 O, and a uniform background cancels any charge. Its O are matched to the perfect film's by the least movement, which also names any vacant site, and a distance from the defect is from the nearest of that site and its H. r²SCAN and LAK are meta-GGAs, and HSE06 is a screened hybrid. A shift is a core electron's binding energy, as XPS sees it, less its element's mean in the perfect cell. An initial-state shift has no hole, and is that of the depth of r²SCAN's 1s level, for the metals too. A shift with the hole comes from the cost in total energy of taking an electron from one atom's O 1s, In 3d, Ga 2p or Zn 2p shell and out of the cell, while the valence electrons relax, without spin, and the atoms and the other core electrons are held. That cost less the 1s level's depth is set against its mean over eight O, or two atoms of that metal, drawn at random from the perfect cell, and the difference is added to the initial-state shift. A defect's cell is aligned with the perfect one on the levels of the half of the atoms that lie furthest from the defect. The atoms described are any hydroxyl's O, the nearest metal to any H on metal and, where electrons are trapped, the nearby metal or pair of metals whose spheres gain most s electrons in r²SCAN. Beside an H, those must also match the metals that hold the electrons in our DFT code. If that leaves no O or no metal, the most changed one is added, which is that within 4 Å whose 1s level the defect moves most, up or down. In, Ga and Zn count as bonded to O within 2.65, 2.35 and 2.5 Å, and to H within 2.45, 2.2 and 2.25, and H to O within 1.3.", "film's_making": "The film is modelled by 7 cubic, periodic and stoichiometric cells of 174 atoms, with no surface and no hydrogen of their own. A learned potential cooled each from a melt, at 30 K/ps from 1,900 to 700 K, at no pressure. Most compositions were cooled more slowly, but those like this one then tend to crystallise. 1 more of this film's cells was dropped for beginning to crystallise. r²SCAN relaxed the cells to zero pressure, though a cube keeps a shear stress of about 1 GPa, and aged them: it put a vacancy (neutral, and +2) or a proton at each O, or a hydride beside each metal atom, relaxed, undid that and relaxed again, and kept any form that was over 0.04 eV lower with no O–O or metal–metal bond. A wider search can still find lower ones. A sputtered or ALD film isn't made so, and its structure may differ.", "known_errors": "An initial-state shift can have the wrong sign beside a defect: in our first 450 or so defects, r²SCAN's hole added 0.4 to 1.0 eV at a hydroxyl, and took 0.3 to 1.0 eV from a metal with trapped electrons, 0.2 ± 0.1 from a hydride's metal and 0.1 ± 0.2 from an O beside a vacancy. Beside a charged defect that was alone, with no free carriers, the shifts would be roughly 0.2 eV higher for each positive charge and lower for each negative one, which can be 100% of them, and that isn't added. The few drawn atoms leave the zero of the shifts with a hole unsure by about 0.04 eV, or 8% of a shift of 0.5 eV. In five defects' cells, a cutoff of 600 eV or four k-points moved r²SCAN's shifts by at most 0.01 eV, or 2% of their mean size. Between gases, such shifts were within about 5% of those of PySCF with all electrons, though each metal had only two or three gases. No larger cell was tried, and no second code has repeated a film.", "lab_check": "Against hydroxyls' measured O 1s shifts in eight crystalline hydroxides and oxyhydroxides, r²SCAN's were 14% (0.16 eV) off on average, mostly too small, which passes our bar of 25%. LAK's and HSE06's were 12% off. In amorphous InGaZnO₄, ZnGa₂O₄ and ZnAl₂O₄, seven separations of O 1s from a metal's line, less the same in that metal's own oxide, were 92% (0.23 eV) off in r²SCAN, which misses that bar, though the sources themselves scatter by 0.1 to 0.3 eV. The shifts of metal–metal bonds in GaSe and InSe had the right sign and were 33% too small, but are too few for a test. No shift at a vacancy or a hydride was checked.", "series": "XPS shifts: added H atoms in amorphous In–Zn oxide (In:Zn = 5:1)", "cell": {"name": "cell 5, site 156", "atoms_with_no_defect": "In60 Zn12 O102", "side_Å": 13.24, "film's_density_g/cm³": 6.63}, "charge": "−1", "hydrogen_is": "H on metal", "atoms_within_4_Å_of_the_defect_or_described_below,_by_their_numbers_in_this_cell,_xyz_in_Å": "H 174: 0.00 0.00 0.00; In 10: -0.35 0.10 1.91; In 41: -0.70 -1.25 -1.38; O 172: -2.37 0.11 1.08; O 84: 0.59 -0.13 -2.68; O 134: 0.40 -2.03 1.84; O 94: -0.75 2.59 -0.85; O 101: 1.15 -2.29 -1.26; In 45: 0.69 1.82 -2.15; O 139: 1.43 1.18 2.29; O 89: 2.52 1.20 -1.01; In 34: -2.69 1.34 -0.58; O 121: -2.28 0.07 -2.21; O 119: -1.77 -2.64 -0.27; In 35: 2.52 -0.83 -1.96; In 17: 3.12 0.80 1.07; O 145: 3.32 -1.10 0.14; O 166: -1.29 1.89 2.69; In 0: -0.78 3.42 1.12; In 28: 2.47 -2.31 1.71", "about_this_form": ["This form came from a search for H on metal, which usually isn't the lowest at this charge: in r²SCAN a hydroxyl beside a metal–metal bond is often lower.", "The film doesn't go back once this defect is undone, so its changes include a lasting rearrangement."], "atoms": [{"line": "O 1s of atom 172", "is": "the most changed O within 4 Å", "neighbours_(and_how_many_O_each_metal_has)": "Zn at 1.99 Å (4 O), In at 2.09 Å (6 O), In at 2.18 Å (5 O), In at 2.41 Å (6 O)", "from_the_defect_Å": 2.6, "in_the_perfect_film": "Zn at 2.11 Å (4 O), In at 2.12 Å (5 O), In at 2.13 Å (6 O), In at 2.39 Å (6 O)", "moved_from_there_Å": 0.83, "initial-state_shift_in_r²SCAN_eV": -0.23, "of_which_the_change_from_the_perfect_film_eV": -0.55, "shift_with_the_hole_eV": {"r²SCAN": -0.26, "LAK": -0.28, "HSE06": -0.29}}, {"line": "In 3d of atom 10", "is": "the nearest metal to an H on metal", "neighbours": "O at 2.12, 2.17, 2.18, 2.26 and 2.31 Å; H at 1.94 Å; nearest metal Zn at 3.22 Å", "from_the_defect_Å": 1.94, "in_the_perfect_film": "O at 2.05, 2.11, 2.12, 2.18 and 2.21 Å; nearest metal Zn at 3.07 Å", "moved_from_there_Å": 0.19, "initial-state_shift_in_r²SCAN_eV": 0.28, "of_which_the_change_from_the_perfect_film_eV": 0.16, "shift_with_the_hole_eV": {"r²SCAN": 0.11, "LAK": 0.1, "HSE06": 0.11}}], "other_atoms_within_4_Å": {"columns": "the atom (and its neighbours), its distance from the defect in Å, its initial-state shift in r²SCAN, and the change in that from the perfect film, in eV", "rows": ["In 41 (5 O and 1 H, was 6 O) 1.99 -0.31 -0.02", "O 84 (In4, was In3) 2.74 -0.51 0.07", "O 134 (In4) 2.77 0.37 -0.06", "O 94 (In4) 2.83 0.53 0.34", "O 101 (In3) 2.86 -0.45 0.09", "In 45 (5 O) 2.91 -0.18 0.15", "O 139 (In3) 2.95 -0.32 0.02", "O 89 (In4) 2.96 0.21 0.19", "In 34 (6 O) 3.06 -0.07 0.03", "O 121 (In2Zn2) 3.18 -0.15 0.17", "O 119 (In3) 3.19 -0.39 0.10", "In 35 (6 O) 3.29 -0.13 0.22", "In 17 (6 O) 3.39 -0.15 0.10", "O 145 (In4) 3.50 -0.25 -0.03", "O 166 (In4) 3.53 -0.06 0.14", "In 0 (5 O, was 6 O) 3.68 0.35 0.35", "In 28 (5 O) 3.79 0.25 -0.10"]}, "initial-state_shifts_in_r²SCAN_of_the_cell's_102_O": {"mean_change_from_the_perfect_film_of_the_11_within_4_Å_eV": 0.04, "greatest_eV": {"here": 0.91, "at_the_same_sites_in_the_perfect_film": 0.91}, "number_over_+0.8_eV": {"here": 1, "at_the_same_sites_in_the_perfect_film": 1}}, "rough_addition_to_the_shifts_beside_the_defect_if_it_were_alone,_with_no_background_or_free_carriers,_as_a_point_charge_in_the_film's_calculated_static_permittivity_eV": -0.16, "mean_seconds_for_one_hole_on_16_vCPUs,_with_the_last_two_starting_from_r²SCAN's_orbitals": {"the start in PBEsol": 222, "r²SCAN": 304, "LAK": 476, "HSE06": 2088}, "run_times": ["r²SCAN ground state, with core levels and field gradients, in VASP, 2 runs (174 to 175 atoms): 469 to 475 s each on 16 vCPUs (AMD EPYC, Intel Xeon).", "single points with a core hole in r²SCAN, then LAK, then HSE06, in VASP, 2 runs (175 atoms): 2,915 to 3,269 s each on 16 vCPUs (AMD EPYC, Intel Xeon).", "LAK ground state, with core levels and field gradients, in VASP (175 atoms): 1,002 s on 16 vCPUs (AMD EPYC).", "HSE06 ground state, with core levels and field gradients, in VASP (175 atoms): 2,092 s on 16 vCPUs (AMD EPYC)."]}